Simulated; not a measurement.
{"material": "amorphous SiO₂/largely crystalline HfO₂ with an oxide layer of 75% Dy and 25% Ca", "family": "dipole layers between amorphous silica and largely crystalline hafnia", "design": {"dopant": "Ca", "codopant": "Dy", "share": 75}, "added_cations_1e14_per_cm2": {"Ca": 1.81, "Dy": 5.44}, "method": "Learned potentials made this structure. NEP89 quenched the two films, and PET-MAD relaxed them, and then, with every mass set to 25 u, melted the middle of the stack at 5000 K, held it at 3200 K for 4.5 ps, cooled it to 1400 K in 9 ps and then to 100 K, and relaxed it. r²SCAN in our DFT code at 500 eV (PAW, Γ point, dipole correction) then relaxed it for up to 12 steps, towards 0.12 eV/Å. Atoms tagged 0 stayed where the potentials put them, and those tagged 2 moved as one body. The undoped stacks' and crystalline oxides' values were calculated beforehand in our DFT code, with the same PAW files. A threshold shift is the vacuum step of a blank, which is the same stack with a layer of HfO₂, less this stack's. The learned potential is poor for open 4f shells, so it melted Y in place of Dy, and only the DFT relaxation tells the two apart. There Dy is trivalent, with its 4f electrons held in the core, so their levels are left out of the gap.", "check_against_measurements": "This method missed its check: for six elements, differences between mean shifts were 0.32 V off, where 0.25 was allowed and predicting no change gives 0.44. That supports a large change's direction, and not its size. The other quantities are unchecked. No measured shift was compared for Ca. Measured with Dy alone, in other stacks: about −0.25 V from a 1 nm cap, of which an unknown share reached the interface (Van Elshocht et al., Journal of Vacuum Science and Technology B 27, 209, 2009).", "limits": "There is no silicon channel, gate metal or fixed charge, and the layer was put at the interface by hand. The potentials have no explicit long-range electrostatics. PET-MAD's energies favour large dipoles more than r²SCAN's do, so it probably exaggerates differences between layers. The slab's free faces can set its gap. The melt's height is fixed by an assumed volume for each oxide, which the added thickness mostly repeats.", "note": "This is one small glass. Its step scatters from glass to glass by 0.6 to 1.2 V, depending on the layer, so only the mean of many is a prediction. A state's shares are as our DFT code divides it among the atoms, and another division would give other shares.", "caution": "Some of these results are doubtful; see the notes after them.", "zero_of_the_shifts": "The blank only adds HfO₂ to HfO₂, which should shift nothing, yet its vacuum step lies 0.26 ± 0.05 V from that of the stack with no layer, for an unknown cause. So the zero of these shifts is unsure by about that much, and those from the blank were mostly more negative than the measured ones.", "threshold_shift_of_all_cells_V": {"mean": -0.595, "standard_error": 0.078, "cells": 128, "mean_from_the_stack_with_no_layer": -0.33}, "r2SCAN": {"vacuum_step_hafnia_less_silica_eV": 0.058, "slab_gap_eV": 2.454, "highest_filled_state_shares": {"O": 0.93, "Si": 0.07, "Hf": 0.0, "Dy": 0.0, "Ca": 0.0}, "lowest_empty_state_shares": {"O": 0.66, "Si": 0.27, "Hf": 0.0, "Dy": 0.06, "Ca": 0.0}, "threshold_shift_V": -1.559, "largest_force_left_eV_per_angstrom": 0.114, "dopants": {"Ca": {"effective_coordination_number": 5.08, "oxygen_bond_angstrom": 2.279, "share_of_its_oxygens_on_Si": 0.36, "share_of_its_oxygens_on_Hf": 0.55}, "Dy": {"effective_coordination_number": 4.76, "oxygen_bond_angstrom": 2.221, "share_of_its_oxygens_on_Si": 0.48, "share_of_its_oxygens_on_Hf": 0.57}}, "Si_O_Si_bridges": 42, "oxygens_on_one_Si": 12, "O_O_bonds": 0}, "structure_from_the_learned_potentials": {"cell_angstrom": [10.5, 10.5, 29.0], "elements": "O Si O O O O Si O O O Si O O O Si O O Si O Si O Si O O O Si O Si Si O Si Si O O O O Si O O O O O Si O O O O O Si Si Si Si O O O O O O O O Si O O Si Si Si O O Si O Si O O Hf O Hf Hf Hf Hf O Hf O Hf Hf O O Hf O Hf O Hf O Hf O O Hf O O O Hf O Hf O O O O O O O O O O Hf O O O O O O O O O O O Hf Hf Hf O Hf O O Hf O O O O Hf O Hf O Hf O O O Dy O O O Dy O O O Dy O O Dy O O O Ca Dy Dy Ca", "tags": "0101000010011010010001010111010000100011110111101101010110111110100100111122112212211212121122221111122122211221212221111222122111121211122221211111111111111111111", "positions_angstrom": [[2.121, 7.28, 5.176], [7.957, 10.197, 15.13], [10.264, 1.556, 7.911], [2.656, 1.528, 14.703], [2.691, 8.242, 7.666], [8.355, 8.876, 6.731], [4.831, 10.38, 6.06], [0.05, 10.174, 5.951], [8.259, 1.053, 15.979], [6.27, 8.581, 8.299], [0.687, 0.964, 6.688], [1.755, 10.226, 10.976], [1.571, 2.91, 9.892], [10.127, 7.461, 5.547], [0.514, 9.138, 10.727], [0.096, 8.623, 7.963], [5.405, 4.219, 6.326], [5.69, 7.207, 9.251], [1.073, 3.748, 7.516], [0.381, 2.865, 8.67], [3.674, 9.359, 5.482], [10.035, 3.41, 12.853], [3.021, 3.514, 5.653], [9.07, 9.666, 14.062], [0.8, 4.905, 5.192], [4.22, 8.298, 12.841], [4.087, 9.846, 12.182], [2.169, 2.385, 13.437], [0.868, 6.426, 5.76], [5.633, 7.65, 12.409], [1.425, 3.586, 5.941], [3.498, 0.993, 8.283], [4.831, 1.484, 5.586], [4.603, 10.494, 7.652], [6.473, 10.115, 14.475], [6.742, 6.724, 6.569], [9.913, 8.779, 6.501], [4.023, 2.496, 7.885], [3.722, 0.967, 9.889], [4.264, 5.173, 11.293], [10.037, 7.259, 14.32], [7.097, 5.314, 12.43], [6.857, 8.356, 6.813], [4.197, 7.41, 9.878], [2.052, 5.507, 10.195], [10.067, 4.06, 9.482], [6.852, 6.897, 10.303], [1.055, 6.288, 7.379], [3.323, 6.399, 10.883], [6.964, 6.86, 11.944], [1.317, 7.613, 8.269], [9.53, 8.328, 13.203], [0.813, 2.128, 5.538], [9.744, 9.81, 10.166], [2.126, 0.716, 7.43], [3.167, 1.835, 12.148], [0.36, 4.545, 11.934], [6.137, 9.443, 5.817], [6.222, 3.08, 11.102], [1.317, 7.863, 9.891], [3.133, 0.363, 11.347], [9.948, 4.095, 14.275], [3.022, 7.325, 12.206], [5.452, 5.758, 6.94], [7.03, 3.652, 12.383], [3.242, 7.932, 6.148], [4.287, 6.706, 6.333], [0.297, 8.524, 12.245], [4.372, 2.923, 6.342], [5.309, 5.519, 8.546], [0.896, 4.387, 10.43], [8.25, 7.699, 12.425], [0.619, 2.17, 12.923], [5.602, 8.521, 15.84], [2.597, 3.361, 21.803], [4.348, 4.776, 22.288], [4.249, 5.882, 18.288], [9.582, 3.026, 19.73], [4.347, 10.023, 22.302], [6.102, 5.888, 22.008], [6.017, 8.541, 19.616], [9.596, 3.358, 21.806], [0.847, 4.773, 22.288], [2.549, 8.282, 19.707], [2.665, 4.416, 18.268], [2.597, 0.636, 22.006], [9.561, 8.326, 19.648], [4.346, 8.649, 23.774], [0.892, 0.482, 18.603], [7.843, 3.4, 23.761], [4.15, 0.389, 18.21], [8.054, 4.889, 16.266], [9.598, 2.107, 23.39], [2.596, 8.61, 21.818], [4.344, 3.404, 23.759], [0.848, 10.021, 22.302], [0.883, 4.838, 16.386], [7.71, 7.438, 19.717], [0.892, 1.923, 20.029], [0.84, 5.702, 18.38], [7.65, 2.08, 19.145], [7.849, 4.773, 22.292], [0.847, 6.208, 23.819], [6.155, 10.215, 18.348], [4.348, 0.964, 23.819], [6.094, 3.363, 21.804], [6.095, 8.611, 21.819], [0.886, 4.469, 20.133], [7.862, 4.34, 20.249], [0.848, 0.963, 23.82], [0.85, 3.402, 23.759], [8.034, 9.911, 20.072], [2.598, 7.354, 23.398], [4.314, 4.514, 20.18], [7.853, 6.207, 23.822], [9.597, 0.63, 22.011], [6.099, 0.636, 22.008], [0.768, 7.198, 19.928], [9.695, 4.325, 18.297], [4.374, 7.257, 19.896], [0.842, 9.733, 20.204], [9.599, 5.886, 22.004], [9.596, 8.607, 21.817], [4.347, 6.209, 23.818], [6.059, 3.324, 19.7], [7.846, 10.021, 22.304], [6.098, 2.111, 23.389], [9.704, 6.965, 17.905], [2.639, 3.083, 19.725], [9.855, 1.746, 17.99], [2.479, 9.7, 18.212], [2.598, 2.112, 23.388], [4.498, 2.029, 19.448], [2.596, 5.888, 22.003], [4.095, 5.414, 16.276], [9.791, 9.708, 18.128], [8.087, 0.362, 18.134], [7.848, 0.962, 23.824], [9.599, 7.354, 23.398], [0.848, 8.649, 23.774], [6.099, 7.356, 23.399], [4.261, 9.798, 20.074], [7.843, 8.648, 23.775], [4.557, 10.332, 16.337], [2.872, 3.515, 16.226], [4.906, 2.737, 16.107], [2.456, 1.767, 17.935], [2.485, 6.95, 18.116], [9.568, 3.389, 16.301], [2.491, 3.902, 13.866], [4.133, 8.371, 14.426], [5.518, 7.61, 17.7], [4.921, 1.235, 14.664], [8.582, 3.088, 12.251], [5.929, 4.6, 18.157], [6.0, 4.651, 15.542], [7.74, 9.079, 16.356], [6.579, 6.902, 15.18], [6.309, 3.178, 13.762], [7.874, 5.646, 18.494], [8.652, 6.999, 15.908], [4.367, 3.37, 10.32], [1.209, 5.718, 14.232]]}, "structure_after_r2SCAN": {"cell_angstrom": [10.5, 10.5, 29.0], "elements": "O Si O O O O Si O O O Si O O O Si O O Si O Si O Si O O O Si O Si Si O Si Si O O O O Si O O O O O Si O O O O O Si Si Si Si O O O O O O O O Si O O Si Si Si O O Si O Si O O Hf O Hf Hf Hf Hf O Hf O Hf Hf O O Hf O Hf O Hf O Hf O O Hf O O O Hf O Hf O O O O O O O O O O Hf O O O O O O O O O O O Hf Hf Hf O Hf O O Hf O O O O Hf O Hf O Hf O O O Dy O O O Dy O O O Dy O O Dy O O O Ca Dy Dy Ca", "tags": "0101000010011010010001010111010000100011110111101101010110111110100100111122112212211212121122221111122122211221212221111222122111121211122221211111111111111111111", "positions_angstrom": [[2.121, 7.28, 5.176], [7.92, 10.007, 15.126], [10.264, 1.556, 7.911], [2.62, 1.333, 14.659], [2.691, 8.242, 7.666], [8.355, 8.876, 6.731], [4.831, 10.38, 6.06], [0.05, 10.174, 5.951], [8.214, 0.862, 15.973], [6.27, 8.581, 8.299], [0.687, 0.964, 6.688], [1.723, 10.132, 11.046], [1.563, 2.891, 9.894], [10.127, 7.461, 5.547], [0.472, 9.056, 10.767], [0.096, 8.623, 7.963], [5.405, 4.219, 6.326], [5.681, 7.176, 9.251], [1.073, 3.748, 7.516], [0.381, 2.865, 8.67], [3.674, 9.359, 5.482], [10.009, 3.254, 12.838], [3.021, 3.514, 5.653], [9.06, 9.467, 14.093], [0.8, 4.905, 5.192], [4.216, 8.202, 12.828], [4.1, 9.754, 12.168], [2.14, 2.223, 13.415], [0.868, 6.426, 5.76], [5.62, 7.539, 12.397], [1.425, 3.586, 5.941], [3.498, 0.993, 8.283], [4.831, 1.484, 5.586], [4.603, 10.494, 7.652], [6.449, 9.922, 14.453], [6.742, 6.724, 6.569], [9.913, 8.779, 6.501], [4.023, 2.496, 7.885], [3.672, 0.883, 9.881], [4.226, 5.115, 11.268], [10.006, 7.048, 14.3], [7.064, 5.185, 12.385], [6.857, 8.356, 6.813], [4.182, 7.369, 9.871], [1.997, 5.479, 10.225], [10.051, 4.042, 9.477], [6.847, 6.836, 10.288], [1.055, 6.288, 7.379], [3.298, 6.353, 10.867], [6.943, 6.738, 11.928], [1.317, 7.613, 8.269], [9.522, 8.152, 13.205], [0.813, 2.128, 5.538], [9.704, 9.709, 10.215], [2.126, 0.716, 7.43], [3.163, 1.737, 12.126], [0.326, 4.433, 11.959], [6.137, 9.443, 5.817], [6.156, 2.959, 11.13], [1.321, 7.827, 9.882], [3.117, 0.256, 11.344], [9.929, 3.884, 14.282], [3.007, 7.264, 12.19], [5.452, 5.758, 6.94], [7.002, 3.524, 12.388], [3.242, 7.932, 6.148], [4.287, 6.706, 6.333], [0.289, 8.361, 12.255], [4.372, 2.923, 6.342], [5.309, 5.519, 8.546], [0.86, 4.351, 10.454], [8.238, 7.544, 12.425], [0.604, 2.024, 12.858], [5.574, 8.33, 15.844], [2.554, 3.111, 21.781], [4.304, 4.526, 22.267], [4.192, 5.649, 18.287], [9.528, 2.799, 19.711], [4.304, 9.773, 22.28], [6.058, 5.638, 21.986], [5.961, 8.306, 19.6], [9.552, 3.108, 21.785], [0.804, 4.523, 22.267], [2.499, 8.057, 19.688], [2.611, 4.195, 18.255], [2.553, 0.386, 21.984], [9.521, 8.099, 19.626], [4.302, 8.399, 23.752], [0.846, 0.259, 18.586], [7.8, 3.15, 23.74], [4.104, 0.167, 18.2], [8.021, 4.707, 16.253], [9.554, 1.857, 23.369], [2.553, 8.36, 21.797], [4.3, 3.154, 23.738], [0.805, 9.771, 22.28], [0.829, 4.624, 16.383], [7.661, 7.222, 19.691], [0.848, 1.686, 20.016], [0.79, 5.477, 18.376], [7.584, 1.858, 19.115], [7.806, 4.523, 22.27], [0.803, 5.958, 23.798], [6.105, 9.981, 18.339], [4.304, 0.714, 23.797], [6.051, 3.113, 21.783], [6.051, 8.361, 21.797], [0.841, 4.226, 20.111], [7.815, 4.109, 20.22], [0.804, 0.713, 23.799], [0.806, 3.152, 23.738], [8.008, 9.69, 20.045], [2.554, 7.104, 23.376], [4.27, 4.28, 20.152], [7.809, 5.957, 23.8], [9.554, 0.38, 21.989], [6.056, 0.386, 21.986], [0.718, 6.959, 19.91], [9.644, 4.108, 18.285], [4.329, 7.023, 19.882], [0.801, 9.491, 20.177], [9.555, 5.636, 21.982], [9.552, 8.357, 21.795], [4.304, 5.959, 23.796], [6.014, 3.1, 19.677], [7.802, 9.771, 22.282], [6.054, 1.861, 23.367], [9.653, 6.748, 17.881], [2.585, 2.852, 19.706], [9.798, 1.524, 17.991], [2.44, 9.478, 18.192], [2.555, 1.862, 23.366], [4.456, 1.807, 19.414], [2.552, 5.638, 21.982], [4.017, 5.193, 16.263], [9.752, 9.484, 18.108], [8.041, 0.13, 18.126], [7.804, 0.712, 23.802], [9.555, 7.104, 23.376], [0.804, 8.399, 23.752], [6.056, 7.106, 23.378], [4.212, 9.565, 20.055], [7.799, 8.398, 23.754], [4.53, 10.154, 16.318], [2.819, 3.296, 16.22], [4.86, 2.533, 16.09], [2.409, 1.553, 17.907], [2.438, 6.727, 18.105], [9.507, 3.18, 16.301], [2.459, 3.731, 13.867], [4.112, 8.253, 14.41], [5.466, 7.388, 17.682], [4.889, 1.034, 14.653], [8.554, 2.96, 12.223], [5.883, 4.378, 18.111], [5.951, 4.451, 15.57], [7.688, 8.886, 16.352], [6.529, 6.713, 15.166], [6.305, 3.047, 13.775], [7.824, 5.432, 18.475], [8.612, 6.804, 15.888], [4.297, 3.258, 10.394], [1.177, 5.535, 14.292]]}, "notes_on_the_results": {"known_limit": "Where our DFT code holds a lanthanide's 4f shell in the core, it uses pslibrary's PAW files with an added f projector. That projector was set by agreement with VASP, so a repeat in VASP isn't wholly independent. "}, "run_times": ["melt and quench of 2 cells with the learned potential PET-MAD, 64 runs (163 atoms): 2,611 to 8,496 s each on 4 vCPUs (AMD EPYC, Intel Xeon).", "r²SCAN relaxation in our DFT code, 128 runs (163 atoms): 133 to 1,072 s each on 16 vCPUs (AMD EPYC, Intel Xeon).", "HSE06 single point in our DFT code, 4 runs (163 atoms): 507 to 1,267 s each on 16 vCPUs (AMD EPYC, Intel Xeon)."]}